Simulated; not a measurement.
{"formula": "Ba3InAl2O8", "space_group": "C2/m", "property": "refractive index and optical absorption", "method": {"name": "r²SCAN by independent particles, moved to HSE06's gap, without excitons, local fields, phonons or spin–orbit coupling", "program": "dft", "known_error": "We have no test on magnets, and in our tests on 54 other crystals with direct gaps over 1.2 eV, it missed the refractive index measured below the gap by 3% on average."}, "notes": ["In a magnet one shift for all transitions is crude, and those within an ion's own shell, which colour many such crystals, are missing.", "Spin–orbit coupling, which is left out, may change the gap and this spectrum.", "The onsets share the error of HSE06's gap. We have no test on such magnets, and in our tests on 44 magnetic insulators of 3d metals HSE06 missed the measured gap by 0.7 eV on average.", "Coordinates of k are in the reciprocal axes of the conventional cell.", "The remaining notes are on the crystal's structure and ground state.", "Where the moments lie on non-metals, the gap in r²SCAN can be far narrower than a hybrid functional's.", "r²SCAN can choose the wrong magnetic order, or give one to a crystal that really has none."], "caution": "The crystal's structure or ground state is in some doubt; see the notes after the results.", "structure": {"cell": {"a": 10.044, "b": 5.758, "c": 7.405, "beta": 93.69}, "sites": [["Ba", "2a", 0, 0, 0], ["Ba", "4i", 0.3322, 0, 0.3339], ["In", "2c", 0, 0, 0.5], ["Al", "4i", 0.3415, 0, 0.7649], ["O", "4i", 0.1683, 0, 0.7114], ["O", "4i", 0.3811, 0, 0], ["O", "8j", 0.0915, 0.2537, 0.3353]], "relaxed_in": "r²SCAN", "starting_structure": "a calculated one from the Alexandria database"}, "values": {"refractive_index_at_long_wavelengths": 1.91, "electronic_permittivity": 3.67, "refractive_index_at_589_nm": 2.07, "refractive_index_at_589_nm_by_polarisation": {"along b": 1.84, "at 15° from c": 1.93, "at 18° from a": 2.41}, "birefringence_at_long_wavelengths": 0.266, "birefringence_at_589_nm": 0.573, "abbe_number": null, "onset_of_direct_absorption_at_1_per_μm_eV": 2.44, "onset_above_band_gap_eV": 0.14, "onset_of_direct_absorption_at_10_per_μm_eV": 2.53, "direct_absorption_at_589_nm_per_μm": 0, "efficiency_of_an_ideal_solar_cell_0.5_μm_thick_by_direct_absorption_percent": 12.8}, "ground_state": {"method": "r²SCAN", "program": "dft", "energy_above_hull_meV_per_atom": 70, "magnetic_order": "ferromagnetic", "kind_of_order_is_decided_in_this_method": false}, "notes_on_the_results": {"notes": ["Every transition is moved up by 1.12 eV, which makes the least direct gap 2.42 eV, as in HSE06. The band gap in HSE06 is 2.31 eV, and without phonons nothing is absorbed between the two.", "The transition across r²SCAN's least direct gap, at the zone-boundary point k = (1, 0, 0), is forbidden or nearly so: its Kane energy 2|p|²/m is under 0.01 eV. No transition at that point up to 3.0 eV higher has a mean Kane energy of 1 eV.", "Some polarisation reaches 1 per μm at 2.43 eV, and at 2.63 eV all of them do, a spread of 0.20 eV. The first polarisation lies at 28° from a and the last along b, 90° apart.", "Up to 9 eV, the mean ε₂, smoothed by 0.1 eV, has a peak of 2.4 at 2.7 eV.", "The mean index rises by 0.3507 from 656 to 486 nm, for an Abbe number of 3.1, which doesn't count, since the crystal absorbs at or near those wavelengths.", "Sunlight (AM1.5G) offers 8.8 mA/cm² above the band gap of 2.31 eV, of which a film 500 nm thick on a mirror, with no reflection at its front, absorbs 7.0 by direct transitions. With only the radiative loss of a perfect absorber with that gap, a film's efficiency would be 12.8%.", "The remaining notes are on the crystal's structure and ground state.", "The crystal's relaxation began in space group P-3m1 with 14 atoms in the primitive cell, and didn't keep that symmetry.", "The magnetic order is undecided, since the lowest states are too close to rank with confidence.", "The gap depends on the order: in r²SCAN and on the same k-points, another state, with opposed spins and no net moment, has a gap that is 0.09 eV wider."]}, "run_times": {"this_property": ["HSE06 single point with band energies (14 atoms, 36 k-points, bands at 6 k-points, spin-polarised): 26 s on 16 vCPUs (AMD EPYC).", "r²SCAN single point with independent-particle optics (14 atoms, 180 k-points, 90-point k-mesh for the optics, 109 bands, k·p interpolation between the k-points, spin-polarised): 33 s on 16 vCPUs (AMD EPYC).", "r²SCAN single point with independent-particle optics (14 atoms, 180 k-points, 1 k-point for the optics, 34 empty bands, spin-polarised): 25 s on 16 vCPUs (Intel Xeon).", "Together these used 22 vCPU-minutes."]}}